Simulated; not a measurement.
{"formula": "In4CrCl6", "space_group": "P4/mnc", "property": "magnetic ground state among collinear orders", "method": {"name": "r²SCAN+U+rVV10 (U = 1 eV on Cr)", "program": "dft", "known_error": "On oxides and halides with a U in our tests, it told rightly whether a magnet has a net moment or is an antiferromagnet in 158 of 184, missed measured ordered moments by 0.3 μB on average, and gave an order to 10 of 11 that really have none. Its competing phases and elements may have used any of our builds. Put on one zero, their energies agreed within 0.13 meV per atom in nine of ten, but about one magnetic run in fifty ended in another state."}, "notes": ["The moments are spins alone, and a site's is that within a sphere whose radius is about 0.4 of its atom's shortest bond.", "In our tests on five chlorides and bromides, the gap in r²SCAN with a U was up to 1.5 eV too narrow."], "caution": "Some of these results are doubtful; see the notes after them.", "values": {"magnetic_order": "antiferromagnetic", "kind_of_order_is_decided_in_this_method": true, "net_moment_μB_per_formula_unit": 0.0, "site_moments_μB": {"Cr": [3.44, -3.44]}, "list_of_orders": [{"order": "the ground state's order (spins opposed in all of the Cr–Cr pairs at 7.27 Å)", "energy_meV_per_magnetic_atom": -0.6}, {"order": "spins opposed in half of the Cr–Cr pairs at 7.27 Å", "energy_meV_per_magnetic_atom": -0.6}, {"order": "parallel spins", "energy_meV_per_magnetic_atom": 0}]}, "structure": {"cell": {"a": 8.236, "c": 8.715}, "sites": [["In", "8g", 0.1442, 0.6442, 0.25], ["Cr", "2a", 0, 0, 0], ["Cl", "4e", 0, 0, 0.2734], ["Cl", "8h", 0.1492, 0.2806, 0]], "relaxed_in": "r²SCAN+U+rVV10 (U = 1 eV on Cr)", "starting_structure": "a calculated one from the Alexandria database"}, "ground_state": {"method": "r²SCAN+U+rVV10", "program": "dft", "energy_above_hull_meV_per_atom": 17}, "notes_on_the_results": {"notes": ["By their coarse meshes of k-points, the list's energies can be several meV off.", "Spins are opposed in all of the Cr–Cr pairs at 7.27 Å and in none at 8.24 Å. The spins form alternating (001) layers, 4.4 Å apart. With its spins parallel, the net moment is 4.00 μB per formula unit, which counts the spin outside the spheres too. The spins lie 7.3 Å or more apart and hardly couple, so they would be paramagnetic at all but the lowest temperatures.", "This is the lowest state found from three collinear starts. The list's distances and energies, per Cr, are from rougher runs with fewer k-points, on the structure relaxed from parallel spins. With the full k-points, and relaxed only where that promised a gain, this state lies 0.6 meV per Cr below parallel spins. Relaxing this order promised next to no gain, so its structure is the one to which the parallel start relaxed.", "The electrons with a U may settle in several states, and this is the lowest that a search found in this cell."]}}